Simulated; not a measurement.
{"formula": "NbON", "space_group": "P2_1/c", "property": "spin–orbit splittings at the band edges", "method": {"name": "r²SCAN with spin–orbit coupling", "program": "dft", "known_error": "In our tests on 11 semiconductors with no atom heavier than tellurium, r²SCAN's split-off energies were typically 5% under the measured ones (in Carrier and Wei, arXiv:cond-mat/0403409), while its gaps are usually too narrow, and its spin splittings have had only one test against measurement (Sakano et al., arXiv:1205.3005)."}, "notes": ["The bands, and so the gap, were made self-consistent with spin–orbit coupling, with no atom moved.", "The crystal has an inversion, which with time reversal keeps every level twofold, so no band's spins are split.", "Coordinates of k are in the reciprocal axes of the conventional cell.", "The remaining notes are on the crystal's structure and ground state.", "The gap in r²SCAN is typically 20 to 30% too narrow, by our tests."], "structure": {"cell": {"a": 4.982, "b": 5.04, "c": 5.196, "beta": 99.71}, "sites": [["Nb", "4e", 0.2074, 0.0482, 0.2804], ["O", "4e", 0.4393, 0.1781, 0.6504], ["N", "4e", 0.0549, 0.745, 0.5252]], "relaxed_in": "r²SCAN", "starting_structure": "a measured one from the Crystallography Open Database"}, "values": {"r²SCAN_gap_without_the_coupling_eV": 1.99, "r²SCAN_gap_with_the_coupling_eV": 1.99, "valence_top_at": "near k = (0, 0.32, 0)", "conduction_bottom_at": "zone-boundary point k = (0.5, 0, 0)", "valence_spin_splitting_meV": 0, "valence_spin_splitting_coefficient_α_eV_Å": 0, "conduction_spin_splitting_meV": 0, "conduction_spin_splitting_coefficient_α_eV_Å": 0}, "measured": ["Measured on NbNO (P21/c): band gap 2.1 eV (film)."], "ground_state": {"method": "r²SCAN", "program": "dft", "energy_above_hull_meV_per_atom": 0, "magnetic_order": "none"}, "notes_on_the_results": {"notes": ["Without the coupling, neither edge is a threefold level that lies clear of the other bands, so no split-off energy is given."]}, "run_times": {"this_property": ["r²SCAN+SOC single point with band energies (12 atoms, 80 k-points, with a search for the band edges): 54 s on 16 vCPUs (AMD EPYC)."]}}